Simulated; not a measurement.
{"formula": "Sr3Pd2Pt7", "space_group": "R-3m", "property": "plasma frequency and Fermi velocity", "method": {"name": "r²SCAN", "program": "The DFT code and BoltzTraP2 26.3.1", "known_error": "In our tests on 28 metals, its plasma frequencies missed the measured ones by 13% in the median and were mostly too high, most of all in the magnets Fe and FeSn, at 1.7 and 2.6 times the measured."}, "notes": ["BoltzTraP2 interpolated the bands from 663 irreducible k-points. The sums over the Fermi surface are at 300 K, without spin–orbit coupling. The plasma frequency is Drude's, unscreened. All electrons are taken to have one mean free path λ, which isn't calculated. Correlations that make electrons heavier are left out."], "structure": {"cell": {"a": 5.46, "c": 26.778}, "sites": [["Sr", "3a", 0, 0, 0], ["Sr", "6c", 0, 0, 0.141], ["Pd", "6c", 0, 0, 0.3317], ["Pt", "3b", 0, 0, 0.5], ["Pt", "18h", 0.1658, 0.8342, 0.2497]], "relaxed_in": "r²SCAN", "starting_structure": "a calculated one from the Open Quantum Materials Database"}, "values": {"plasma_frequency_eV": 3.4, "rms_fermi_velocity_1e5_m_per_s": 4.09, "resistivity_times_mean_free_path_1e-16_ohm_m2": 19.2, "lowest_plasma_frequency_eV": 1.72, "highest_plasma_frequency_eV": 3.99, "resistivity_times_mean_free_path_along_best_axis_1e-16_ohm_m2": 14.3, "resistivity_times_mean_free_path_along_worst_axis_1e-16_ohm_m2": 61.8}, "ground_state": {"method": "r²SCAN", "program": "dft", "energy_above_hull_meV_per_atom": 0, "magnetic_order": "none"}, "notes_on_the_results": {"notes": ["The plasma frequency is 3.99 eV in the ab plane and 1.72 along c, with a root mean square of 3.40. On their own k-mesh, these sums have 0.51 states per eV and atom at the Fermi level.", "The resistivity times λ is 14.3 × 10⁻¹⁶ Ω m² in the ab plane and 61.8 along c, with a harmonic mean of 19.2."]}, "run_times": {"this_property": ["r²SCAN single point with band energies (12 atoms, 196 k-points, bands at 48 k-points): 34 s on 4 vCPUs (AMD EPYC).", "r²SCAN single point with band energies, 6 runs (12 atoms, 196 k-points): from 13 s (bands at 98 k-points) to 37 s (bands at 320 k-points) on 16 vCPUs (AMD EPYC), summing to 2.8 min.", "BoltzTraP2, band interpolation and Boltzmann transport, 4 runs (12 atoms): from 3 s (6 bands, 48 irreducible k-points) to 5 s (7 bands, 663 irreducible k-points) on 4 vCPUs (AMD EPYC), summing to 17 s.", "Together these used 47 vCPU-minutes."]}}